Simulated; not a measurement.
{"formula": "Ni5P2", "space_group": "Ibam", "property": "Bader charges", "method": {"name": "r²SCAN, with Bader's analysis of the density", "program": "our DFT code", "known_error": "In our tests on over 100 crystals, our DFT code's and VASP's mean charges of an element differed by 0.01 e in the median, and by about 0.3 e at most, in perchlorates, where our DFT code's match a calculation with all the electrons."}, "notes": ["Sites are numbered by element in the order of the structure's list, and are given only where an element's atoms differ by 0.05 e or more.", "A Bader charge is not an oxidation state: in a salt it's usually smaller, and in an alloy it also counts how the atoms share the space.", "Our own script averages the atoms' charges, and gives any maximum of the density on a bond between two like atoms of a non-metal or metalloid to those atoms.", "Electrons between the atoms, as in an electride, count as an atom's unless the density has a maximum there.", "The remaining notes are on the crystal's structure and ground state.", "Another structure of this formula, one from the Materials Project in space group P6_3cm, lies 11 meV per atom below the crystal."], "values": {"mean_charges_e": {"Ni": 0.16, "P": -0.41}, "charges_of_unlike_sites_e": {"Ni1": 0.1, "Ni2": 0.15, "Ni3": 0.21}, "mean_basin_volumes_Å3": {"Ni": 9.8, "P": 12.6}}, "structure": {"cell": {"a": 5.567, "b": 11.037, "c": 4.83}, "sites": [["Ni", "4a", 0, 0, 0.25], ["Ni", "8g", 0, 0.2286, 0.25], ["Ni", "8j", 0.1447, 0.4142, 0], ["P", "8j", 0.2408, 0.6209, 0]], "relaxed_in": "r²SCAN", "starting_structure": "a guess, made by putting other elements into another crystal's structure, and relaxing or resizing it with learned potentials"}, "ground_state": {"method": "r²SCAN", "program": "our DFT code", "energy_above_hull_meV_per_atom": 27, "magnetic_order": "none"}, "run_times": {"this_property": ["Our DFT code, r²SCAN single point with Bader charges (14 atoms, 600 k-points): 11 s on 16 vCPUs (AMD EPYC)."]}}